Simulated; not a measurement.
{"formula": "EuNiAl9", "space_group": "P6_3/mmc", "property": "Mössbauer parameters", "of": {"nucleus": "151Eu"}, "method": {"name": "r²SCAN", "program": "dft", "known_error": "In our tests its isomer shifts missed 26 measured ones by 1.3 mm/s on average, of a range of 14."}, "notes": ["The parameters are for atoms at rest. Velocities are for the γ ray of 21.54 keV. The coupling is eQVzz, for the ground level's tabulated quadrupole moment Q of +903 mb (Stone, IAEA, INDC(NDS)-0833, 2021).", "The isomer shift is against EuF₃, from the density at the nucleus by a straight line that is fitted to the measured shifts of 26 sites. It spreads the shifts of Eu(II) about half as widely again as they are measured. For Eu(III) it has held only in oxides and a fluoride. Beside Cl and Br, r²SCAN left that ion partly divalent, and its shift 4 mm/s too low. We haven't compared this nucleus's calculated couplings with measured ones.", "Spin–orbit coupling is left out, which can move the gradients at and beside Eu. In our tests it moved some heavy elements' by next to nothing, and Bi's in Bi₂Se₃ by over half.", "The gradients are those of the magnetic state, whose order, uneven filling of the orbitals or slight distortion can give a site a gradient or an asymmetry that the structure's symmetry forbids.", "In a metal, Eu that is really trivalent or of intermediate valence can come out too nearly divalent, with a shift that is several mm/s too low.", "The remaining notes are on the crystal's structure and ground state.", "r²SCAN puts Eu's filled 4f levels too high, which narrows the gap of a compound of divalent Eu or closes it, and its volume can be 5% too small.", "r²SCAN can choose the wrong magnetic order in a metal."], "caution": "The crystal's structure or ground state is in some doubt; see the notes after the results.", "values": {"sites": {"Eu": {"isomer_shift_mm_per_s": -9.3, "quadrupole_coupling_mm_per_s": -5.61, "Vzz_1e21_V_per_m2": -4.47, "asymmetry": 0.0, "Vzz_axis": "along c"}}}, "structure": {"cell": {"a": 7.492, "c": 7.975}, "sites": [["Eu", "2b", 0, 0, 0.25], ["Ni", "2c", "1/3", "2/3", 0.25], ["Al", "6h", 0.5234, 0.0468, 0.25], ["Al", "12k", 0.2091, 0.4182, 0.0158]], "relaxed_in": "r²SCAN", "starting_structure": "a guess, made by putting other elements into another crystal's structure, and relaxing or resizing it with learned potentials"}, "ground_state": {"method": "r²SCAN", "program": "dft", "energy_above_hull_meV_per_atom": 6, "magnetic_order": "antiferromagnetic", "kind_of_order_is_decided_in_this_method": false}, "notes_on_the_results": {"notes": ["No hyperfine field is given, since in our tests at Eu and Gd its contact part was 3 to 8 times the whole measured field.", "The remaining notes are on the crystal's structure and ground state.", "The magnetic order is undecided, since the lowest states are too close to rank with confidence."]}, "run_times": {"this_property": ["r²SCAN single point with electric field gradients, 2 runs (44 atoms, spin-polarised): 57 s (72 k-points) and 99 s (144 k-points) on 16 vCPUs (Intel Xeon)."]}}